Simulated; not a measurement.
{"formula": "NiCu", "space_group": "Pmma", "property": "magnetic ordering temperature, exchange couplings and magnons", "method": {"name": "r²SCAN linear response, with a classical Monte Carlo", "program": "The DFT code and UppASD 6.0.2"}, "notes": ["The spins are turned slightly, with all the electrons free to relax, and the energy is mapped on E = −Σ J e·e over pairs of unit vectors, so a positive J favours parallel spins.", "The model leaves out anisotropy, which can hold a collinear order against a small gain.", "The Curie–Weiss temperature is much rougher than an ordering temperature, and can have the wrong sign where couplings compete.", "A coupling's neighbours are the number of such pairs that an atom of its first site has, on average."], "caution": "Some of these results are doubtful; see the notes after them.", "values": {"neel_temperature_K": null, "mean_field_temperature_K": null, "curie_weiss_temperature_K": 177, "model_keeps_the_order": false, "magnon_bandwidth_meV": null, "mean_spins_with_what_they_induce_μB": {"Ni": 0.44}, "chief_couplings": [{"pair": "Ni–Ni", "distance_Å": 2.46, "neighbours": 2, "spins": "parallel", "J_meV": 15.7}, {"pair": "Ni–Ni", "distance_Å": 2.49, "neighbours": 2, "spins": "parallel", "J_meV": 7.7}, {"pair": "Ni–Ni", "distance_Å": 3.5, "neighbours": 4, "spins": "parallel", "J_meV": -0.1}, {"pair": "Ni–Ni", "distance_Å": 3.58, "neighbours": 2, "spins": "opposed", "J_meV": -0.9}, {"pair": "Ni–Ni", "distance_Å": 4.08, "neighbours": 2, "spins": "parallel", "J_meV": -1.3}, {"pair": "Ni–Ni", "distance_Å": 4.78, "neighbours": 4, "spins": "parallel", "J_meV": 0.7}, {"pair": "Ni–Ni", "distance_Å": 6.75, "neighbours": 4, "spins": "parallel", "J_meV": 1.0}, {"pair": "Ni–Ni", "distance_Å": 7.46, "neighbours": 2, "spins": "parallel", "J_meV": -0.9}]}, "structure": {"cell": {"a": 4.08, "b": 2.485, "c": 4.315}, "sites": [["Ni", "2e", 0.25, 0, 0.1591], ["Cu", "2f", 0.25, 0.5, 0.6632]], "relaxed_in": "r²SCAN", "starting_structure": "a calculated one from the Open Quantum Materials Database"}, "ground_state": {"method": "r²SCAN", "program": "dft", "energy_above_hull_meV_per_atom": 83, "magnetic_order": "antiferromagnetic", "kind_of_order_is_decided_in_this_method": false}, "notes_on_the_results": {"notes": ["In this calculation it is a metal.", "All of one atom's couplings add up to: Ni +50.6 meV. In such a sum each counts as positive where it favours this order. The model fades them out between 12 and 24 Å, and each sum is of the faded ones, though the chief couplings are given whole. In the model, parallel spins lie 2.4 meV per spin above this order, with the structure held.", "Cooled in UppASD, the model ends in a spiral or canted state, 0.73 meV per spin below this order. That gain is 2.8% of the cooled state's energy. In that state the Ni–Ni pairs at 2.49 Å that are parallel in this order have a mean cosine of +0.84, and the Ni–Ni pairs at 7.46 Å that are parallel in this order have a mean cosine of −0.14.", "In a classical Monte Carlo (UppASD) the cooled state orders at 116 K, against 201 K in mean field. Since that state isn't the collinear order that was calculated, neither of its temperatures is given as a value. Couplings from small turns may not hold so far from the calculated order, so they suggest only that turning some spins would lower it. Moments this small change their size as they turn, which the model leaves out, so the temperatures may be wrong by a factor of two or more.", "The response is on a k-mesh of 1,200 points, with a smearing of 0.1 eV.", "A metal's distant couplings converge slowly. In our test on 142 metals of up to 16 atoms, by the force theorem, a k-mesh 1.5 times as fine, with the couplings faded out by 36 Å, changed the mean-field temperature by a median 1%. It changed those stiffnesses and magnon speeds that we would give as values by a median 3%, and one in ten by over 14%, and it reversed the order's stability against small turns in 9 of the metals.", "The remaining notes are on the crystal's structure and ground state.", "Another structure of this formula, one from the Materials Project in space group R-3m, lies 44 meV per atom below the crystal.", "The magnetic order is undecided, since the lowest states are too close to rank with confidence. DFT often gives a metal weak moments that the real one lacks, so this one's may not be real."]}, "run_times": {"this_property": ["r²SCAN single point (8 atoms, 160 k-points, spin-polarised, light settings): 11 s on 4 vCPUs (AMD EPYC).", "r²SCAN single point with exchange couplings (8 atoms, 1,200 k-points, spin-polarised): 5.0 min on 16 vCPUs (Intel Xeon).", "UppASD, classical Heisenberg Monte Carlo temperature scan with the model's ground state (4 spins and 5,300 couplings per cell, supercells of some thousands of spins): 19 min on 4 vCPUs (AMD EPYC).", "Together these used 2.6 vCPU-hours."]}}